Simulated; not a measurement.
{"formula": "BaClF", "space_group": "P4/nmm", "property": "the thermal expansion, the Grüneisen parameter, and the volume and bulk modulus when warm", "method": {"name": "quasi-harmonic phonons, starting from the crystal as relaxed in r²SCAN", "program": "The DFT code; the learned potential PET-OMAD; the learned potential PET-MAD; the learned potential PET-OMat", "settings": {"functional": "PBEsol", "axes": false}, "run_in": "PBEsol", "by_quantity": ["bulk modulus: PBEsol, Reuss's bound at 300 K, on the crystal relaxed again in that", "Grüneisen parameter: PBEsol, quasi-harmonic to first order, at 300 K, on the crystal relaxed again in that", "heat capacity: PBEsol, quasi-harmonic to first order, at constant pressure, with the electrons' part, if any, at 300 K, on the crystal relaxed again in that", "linear thermal expansion: PBEsol, quasi-harmonic to first order, at 300 K, on the crystal relaxed again in that; a mean over directions"], "in_general": "Phonons at a few wavevectors are calculated with the crystal pulled and pushed, after relaxing it in the chosen functional. Grüneisen's relation gives the expansion, at the volume of 0 K. Further anharmonicity and magnetic disorder are left out. For 50 simple crystals at 300 K, PBEsol and r²SCAN were typically 5–10% off measurement, and one time in ten a quarter off (Adachi, 2009; Corruccini and Gniewek, 1961; others). The DFT code gives the forces and stresses. Our own scripts take the compliance and the phonons by finite differences, and sum over the modes. Learned potentials, on structures that they relaxed, usually guide the choice of wavevectors and swelling.", "caveats": ["Learned potentials only chose its wavevectors and screened its stability.", "Here the full approximation takes each frequency as a straight line in the strain. In our test on seven cubic crystals, a fifth to a third of its rise over the first-order value came from that simplification.", "This first-order formula was chosen here over the full quasi-harmonic one because it matched measured expansions better, and this crystal may have been among those compared."]}, "caution": "Some of these results are doubtful; see the notes after them.", "structure": {"origin_choice": 2, "cell": {"a": 4.405, "c": 7.242}, "sites": [["Ba", "2c", 0.25, 0.25, 0.2039], ["Cl", "2c", 0.25, 0.25, 0.6495], ["F", "2a", 0.75, 0.25, 0]], "relaxed_in": "r²SCAN", "starting_structure": "a measured one from the Crystallography Open Database"}, "values": {"mean_linear_thermal_expansion_at_300_K_by_PBEsol_in_10⁻⁶/K": 22.7, "mean_linear_thermal_expansion_from_300_to_1000_K_by_PBEsol_in_10⁻⁶/K": null, "mean_Grüneisen_parameter_at_300_K_by_PBEsol": 1.82, "thermal_pressure_coefficient_at_300_K_by_PBEsol_in_MPa/K": 3.15, "Reuss_bulk_modulus_at_300_K_by_PBEsol_in_GPa": "43.3 (and 47.8 at 0 K without vibrations)", "heat_capacity_at_constant_pressure_at_300_K_by_PBEsol_in_J/(K·mol_of_atoms)": 24.6, "volume_at_300_K_with_vibrations_by_PBEsol_in_Å³_per_atom": "23.04 (and 22.54 without them)", "mean_linear_thermal_expansion_at_300_K_in_the_full_quasi-harmonic_approximation_by_PBEsol_in_10⁻⁶/K": null, "share_of_the_positive_part_of_the_expansion_at_300_K_that_modes_with_a_negative_Grüneisen_parameter_cancel_by_PBEsol_in_%": 0}, "notes_on_the_results": {"notes": ["Thermal expansion, quasi-harmonic to first order, in the DFT code with PBEsol, after relaxing the crystal again in that method, to 22.54 Å³ per atom. The phonons are frozen waves at one special wavevector, in a supercell of 24 atoms, with the crystal pulled and pushed by up to 0.8%. The wavevectors were chosen by the learned potentials PET-OMAD and PET-MAD, which give 24.5 and 20.6 × 10⁻⁶/K for the mean coefficient, on structures that the potentials relaxed and DFT didn't. In our tests such a set typically missed a denser one's mean coefficient by 1%, and one time in ten by 4%.", "At 300 K the mean linear coefficient is 22.7 × 10⁻⁶/K. The mean coefficient is 16.5 at 100 K, 21.5 at 200 K, 23.1 at 400 K, 23.4 at 500 K and 23.6 at 700 K. By 1000 K its mean length has changed by over 1.7%, beyond which this first-order theory isn't trusted. At face value, and if the crystal stays solid, it gives 23.7 at 1000 K, 23.7 at 1300 K and an average of 23.4 from 300 to 1000 K, which isn't counted as a result. The modes and the stiffness are kept as at 0 K, so a real crystal's coefficient usually rises further when hot.", "At 300 K the coefficient is the mean Grüneisen parameter, 1.82, times the heat capacity, 1.73 J/(K cm³), over three times the bulk modulus, 46.3 GPa by Reuss's bound, all at the volume that zero-point motion gives at 0 K. The first two multiply to the thermal pressure coefficient, by which the pressure rises at fixed volume: 3.15 MPa/K. The full quasi-harmonic approximation, which lets the crystal soften as it swells, gives 26.4 × 10⁻⁶/K, which differs by over 15%, and so isn't counted as a result. In our test on alkali halides it was, in PBEsol, 30 to 60% above measurement, and in r²SCAN 10 to 25%, while the first-order value was within 10% in both. Here the full approximation takes each frequency as a straight line in the strain. In our test on seven cubic crystals, a fifth to a third of its rise over the first-order value came from that simplification.", "The lowest third of the modes, at 86 cm⁻¹ on average and with 76% of their kinetic energy on Ba, have a Grüneisen parameter of 1.59, and add 6.9 × 10⁻⁶/K to the mean coefficient. For the middle third (134 cm⁻¹, 77% on Cl) those are 2.40 and 10.2, and for the highest (237 cm⁻¹, 93% on F) 1.44 and 5.7. In our test, a finer set of wavevectors typically moved such a parameter by under 0.1, but by up to 0.4, and a frequency by up to 6%. No mode at these wavevectors has a negative Grüneisen parameter.", "Zero-point motion changes the static crystal's volume by +0.75%, and warming to 300 K by a further +1.49%, which makes 23.04 Å³ per atom. That takes the bulk modulus from the static crystal's 47.8 GPa to 43.3. The heat capacity at 300 K is 23.7 J/(K·mol of atoms) at constant volume, and 24.6 at constant pressure.", "The calculated modes' frequencies follow, in cm⁻¹ at the volume of 0 K, with each one's Grüneisen parameter under an even pressure in brackets. At q = (1/4, 1/4, 0): 55 (1.18), 58 (0.55), 85 (2.11), 100 (1.49), 108 (0.83), 111 (3.40), 115 (2.96), 118 (1.84), 133 (2.09), 136 (3.11), 141 (2.46), 163 (1.96), 195 (1.85), 211 (1.57), 219 (1.58), 238 (1.33), 273 (1.20), 284 (1.08). Here q is in the reciprocal axes of the conventional cell.", "In DFT the crystal is stable at the wavevectors that were calculated, near the volume that zero-point motion gives it, and hasn't been tested elsewhere. It is stable throughout the zone in the learned potentials PET-OMAD, PET-MAD and PET-OMat, on structures that the potentials relaxed and DFT didn't. Left out are defects, melting and other changes of phase, and any anharmonicity beyond the modes' shift with strain."], "on_the_method": {"caveats": ["The wavevectors were chosen by the learned potentials PET-OMAD and PET-MAD, which give 24.5 and 20.6 × 10⁻⁶/K for the mean coefficient, on structures that the potentials relaxed and DFT didn't. In our tests such a set typically missed a denser one's mean coefficient by 1%, and one time in ten by 4%.", "The full quasi-harmonic approximation, which lets the crystal soften as it swells and here, as a simplification, takes each frequency as a straight line in the strain, gives 26.4 × 10⁻⁶/K, which differs by over 15%, and so isn't counted as a result. In our test on alkali halides it was, in PBEsol, 30 to 60% above measurement, and in r²SCAN 10 to 25%, while the first-order value was within 10% in both.", "For the middle third (134 cm⁻¹, 77% on Cl) those are 2.40 and 10.2, and for the highest (237 cm⁻¹, 93% on F) 1.44 and 5.7. In our test, a finer set of wavevectors typically moved such a parameter by under 0.1, but by up to 0.4, and a frequency by up to 6%."]}}, "run_times": {"this_calculation": ["PBEsol single point, 20 runs: from 2 s (6 atoms, 64 k-points) to 24 s (24 atoms, 16 k-points) on 4 vCPUs, summing to 2.2 min.", "PBEsol relaxation (6 atoms, 64 k-points, 6 steps): 8 s on 4 vCPUs (Intel Xeon).", "The learned potential PET-OMAD, relaxation, and quasi-harmonic phonons in supercells (6-atom unit cell): 74 s on 4 vCPUs (AMD EPYC).", "The learned potential PET-MAD, relaxation, and quasi-harmonic phonons in supercells (6-atom unit cell): 38 s on 4 vCPUs (Intel Xeon).", "The learned potential PET-OMat, relaxation, and quasi-harmonic phonons in supercells (6-atom unit cell): 75 s on 4 vCPUs (AMD EPYC).", "Together these used 22 vCPU-minutes."]}}